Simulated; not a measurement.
{"formula": "Sr2V2O7", "space_group": "C2/m", "property": "Seebeck coefficient against doping and temperature", "of": {"carriers": "holes"}, "method": {"name": "Boltzmann equation at a constant relaxation time, on r²SCAN's bands with spin–orbit coupling", "program": "The DFT code and BoltzTraP2 26.3.1", "known_error": "In our only tests with gaps over 1 eV in r²SCAN, on three oxides and TiCoSb, whose gaps reach 2.2 eV, it fell short of all 14 measured coefficients, typically by a third."}, "notes": ["BoltzTraP2 interpolated the bands from 106 k-points that symmetry leaves distinct, and misses further points near the edges by about 2 meV.", "Each mass is that of one parabolic band with as many holes and the same conductivity or Seebeck coefficient.", "The values without an axis are for grains of all orientations side by side. In so low a symmetry the axes are the conductivity's principal ones, which are found anew at each doping and temperature.", "While one sign of carrier conducts, the coefficient depends on how the relaxation time changes with energy, and not on its length. The second set of values has scattering in proportion to the density of states, which in doped crystals missed measurements by more, nearly always falling short, and sometimes had the wrong sign.", "Doping only moves the Fermi level in the static crystal's bands, which is crude at 10²¹ per cm³. Phonon drag and polarons are left out, and whether the crystal can be so doped or so heated isn't calculated.", "The remaining notes are on the crystal's structure and ground state.", "In our tests on thirteen oxides of pentavalent V, the gap in r²SCAN was from 13% narrower than the measured one to 30% wider, and more often wider."], "caution": "Some of these results are doubtful; see the notes after them.", "structure": {"cell": {"a": 7.604, "b": 9.711, "c": 4.994, "beta": 101.29}, "sites": [["Sr", "4g", 0, 0.3012, 0], ["V", "4i", 0.2186, 0, 0.4168], ["O", "2c", 0, 0, 0.5], ["O", "4i", 0.3717, 0, 0.7096], ["O", "8j", 0.2408, 0.143, 0.2331]], "relaxed_in": "r²SCAN", "starting_structure": "a calculated one from the Alexandria database"}, "values": {"net_doping_per_cm3": [1e+18, 1e+19, 1e+20, 1e+21], "seebeck_coefficient_microvolt_per_K": {"300 K": [668, 470, 276, 110], "600 K": [772, 574, 377, 190], "900 K": [832, 633, 435, 242]}, "seebeck_coefficient_with_scattering_by_density_of_states_microvolt_per_K": {"300 K": [601, 404, 210, 38], "600 K": [698, 500, 302, 112], "900 K": [763, 565, 367, 173]}, "seebeck_coefficient_by_axis_microvolt_per_K": {"best conducting": {"300 K": [661, 463, 268, 93], "600 K": [754, 556, 358, 170], "900 K": [812, 613, 416, 222]}, "second": {"300 K": [678, 480, 286, 122], "600 K": [778, 580, 383, 194], "900 K": [832, 633, 435, 241]}, "third": {"300 K": [665, 467, 276, 145], "600 K": [813, 615, 419, 238], "900 K": [878, 679, 482, 288]}}, "conductivity_over_relaxation_time_1e18_per_ohm_m_s": {"300 K": [0.0076, 0.075, 0.74, 6.0], "600 K": [0.0044, 0.044, 0.43, 3.7], "900 K": [0.0027, 0.027, 0.27, 2.5]}, "conductivity_over_relaxation_time_by_axis_1e18_per_ohm_m_s": {"best conducting": {"300 K": [0.012, 0.12, 1.1, 8.6], "600 K": [0.0061, 0.061, 0.59, 4.9], "900 K": [0.0035, 0.035, 0.34, 3.0]}, "second": {"300 K": [0.0083, 0.083, 0.82, 7.1], "600 K": [0.0052, 0.052, 0.51, 4.5], "900 K": [0.0033, 0.033, 0.33, 3.0]}, "third": {"300 K": [0.0028, 0.028, 0.27, 2.1], "600 K": [0.0019, 0.019, 0.19, 1.8], "900 K": [0.0015, 0.015, 0.15, 1.4]}}, "fermi_level_below_the_valence_band_top_eV": {"300 K": [-0.14, -0.08, -0.02, 0.07], "600 K": [-0.35, -0.23, -0.11, 0.02], "900 K": [-0.6, -0.42, -0.24, -0.05]}, "conductivity_mass_in_electron_masses": {"300 K": [3.7, 3.7, 3.8, 4.7], "600 K": [6.4, 6.4, 6.5, 7.6], "900 K": [10, 10, 10, 11]}, "seebeck_mass_in_electron_masses": {"300 K": [3.9, 3.9, 3.9, 4.1], "600 K": [4.3, 4.3, 4.3, 4.4], "900 K": [4.6, 4.6, 4.6, 4.6]}, "highest_power_factor_over_relaxation_time_1e10_W_per_m_K2_s": {"300 K": 7.9, "600 K": 13, "900 K": 14}, "doping_at_that_power_factor_per_cm3": {"300 K": 5e+20, "600 K": 1e+21, "900 K": 1e+21}, "seebeck_coefficient_at_that_power_factor_microvolt_per_K": {"300 K": 156, "600 K": 190, "900 K": 242}, "gap_of_these_bands_eV": 3.7}, "ground_state": {"method": "r²SCAN", "program": "dft", "energy_above_hull_meV_per_atom": 26, "magnetic_order": "none"}, "notes_on_the_results": {"notes": ["The bands have a gap of 3.70 eV, against a gap of 3.70 eV without spin–orbit coupling.", "Within 0.3 eV of their top, the valence bands have maxima at the zone-boundary point k = (0, 0, 0.5) (one valley), at Γ (one valley, 0.11 eV lower), at the zone-boundary point k = (0, 1, 0.5) (one valley, 0.17 eV lower), at a point near k = (0.1, 0, 0.18) (2 valleys, 0.18 eV lower) and further off at other points. Here k is in the reciprocal axes of the conventional cell. Valleys with a barrier of under 15 meV between them count as one.", "The highest power factor is sought among the dopings of 10¹⁷ to 10²¹ per cm³ that give the coefficient the carriers' own sign, and leave the Fermi level within 0.5 eV of the gap. At 600 and 900 K it is still rising at one of those limits.", "The remaining notes are on the crystal's structure and ground state.", "The crystal lies 26 meV per atom above another structure of this formula, in space group P4_1."]}, "run_times": {"this_property": ["r²SCAN+SOC single point with band energies, 2 runs (11 atoms, 48 k-points): 13 s (bands at 74 k-points) and 14 s (bands at 72 k-points) on 16 vCPUs (AMD EPYC).", "BoltzTraP2, band interpolation and Boltzmann transport (11 atoms, 12 bands, 106 irreducible k-points): 5 s on 4 vCPUs (AMD EPYC).", "BoltzTraP2, band interpolation and search for valleys (11 atoms, 12 bands, 106 irreducible k-points): 3 s on 4 vCPUs (AMD EPYC).", "Together these used 7.7 vCPU-minutes."]}}